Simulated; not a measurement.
{"formula": "Co3PdPt12", "space_group": "P4/mmm", "property": "orbital make-up of the electronic states", "method": {"name": "r²SCAN, with Löwdin's projections of the states", "program": "our DFT code", "known_error": "In our tests on 61 crystals, our DFT code and VASP agreed within 0.05 eV on a centre and 1 point on a share nine times in ten, but another choice of orbitals often changes a share by 10 to 60% of itself, and typically moves a centre by 0.1 eV, or by 0.3 for an early metal's d and 0.7 for a metal's p."}, "notes": ["Our DFT code projects the states on free atoms' orbitals, made orthogonal by Löwdin's method, and our own script averages over energy, so counts and shares are approximate.", "A shell's centre is the mean energy of the middle 80% of its filled states, over all its element's atoms, and its marks are the means around their 10% and 90% points. Its count includes its share of the bonds, so a formally empty shell has one too.", "Energies are from the Fermi level, and states are counted down to −12 eV. A shell may have gaps between its marks, so its centre is a mean and needn't be a level. Weight in a distant band can pull a mark far out, and the centre too.", "Densities of states are of both spins, and are converged to about 5%, except beside narrow peaks and in dips. Those at the Fermi level are averaged over about 0.1 eV, so beside a steep edge they take in its tail.", "The rest of the states lies in shells that aren't named, such as most elements' outer s, or in no orbital, as between the atoms. Most metals' empty p shells aren't projected on, so their neighbours' counts and shares take in part of that weight.", "These states are calculated without spin–orbit coupling, which would split Pt 5d.", "The remaining notes are on the crystal's structure and ground state.", "r²SCAN can give a metal moments that are too large, or that the real one lacks, and can choose the wrong order."], "values": {"filled_shells": {"Co 3d": {"electrons_per_atom": 7.5, "centre_eV": -2.78, "lower_mark_eV": -5.2, "upper_mark_eV": -0.7}, "Pd 4d": {"electrons_per_atom": 9.2, "centre_eV": -2.79, "lower_mark_eV": -5.5, "upper_mark_eV": -0.6}, "Pt 5d": {"electrons_per_atom": 9.0, "centre_eV": -3.54, "lower_mark_eV": -6.1, "upper_mark_eV": -0.9}}, "states_at_the_fermi_level_per_eV_per_atom": 0.87, "mean_states_per_eV_per_atom_in_ranges_from_the_fermi_level": {"−1.5 to 0 eV": 1.23, "−0.3 to 0 eV": 0.97, "0 to 0.3 eV": 0.81, "0 to 1.5 eV": 0.7}, "shares_at_the_fermi_level_percent": {"Pt 5d": 75, "Co 3d": 12, "Pd 4d": 5, "the rest": 9}, "states_at_the_fermi_level_per_eV_per_atom_of_its_element": {"Co 3d": 0.54, "Pd 4d": 0.71, "Pt 5d": 0.86}}, "structure": {"cell": {"a": 3.882, "c": 15.566}, "sites": [["Co", "1a", 0, 0, 0], ["Co", "2g", 0, 0, 0.249], ["Pd", "1b", 0, 0, 0.5], ["Pt", "1c", 0.5, 0.5, 0], ["Pt", "1d", 0.5, 0.5, 0.5], ["Pt", "2h", 0.5, 0.5, 0.2472], ["Pt", "4i", 0, 0.5, 0.1239], ["Pt", "4i", 0, 0.5, 0.3701]], "relaxed_in": "r²SCAN", "starting_structure": "a calculated one from the Alexandria database"}, "ground_state": {"method": "r²SCAN", "program": "our DFT code", "energy_above_hull_meV_per_atom": 0, "magnetic_order": "ferromagnetic"}, "notes_on_the_results": {"notes": ["Within 1.5 eV of the Fermi level the density of states, per eV and atom and averaged over about 0.1 eV, is highest (1.62) at the lower end of that range. Within 1.5 eV of the Fermi level it is lowest (0.35) at the upper end of that range."]}, "run_times": {"this_property": ["Our DFT code, r²SCAN single point with density of states (16 atoms, 243 k-points, 1,445-point k-mesh for the density of states, spin-polarised): 72 s on 16 vCPUs (AMD EPYC)."]}}